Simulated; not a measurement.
{"series": "The Sc vacancy on Al2Sc (C15)", "what_changes": "the face", "about": "These values are gathered from the members' own records, and the series may have further members that aren't given here. A pair of members is compared in the methods that have both. The methods disagree on it if two put it in opposite orders, each by more than any stated margin, and it's otherwise too close to tell if one is within that margin. Signs are counted likewise. A percentage is null where the mean size is within the margin. Agreement between methods doesn't show that they're right.", "quantities": [{"quantity": "its migration barrier in the easiest direction, in eV", "methods_and_checks": ["Plane-wave DFT, on the structures of each member's meta-GGA, which began from a learned potential's search. PBEsol and RPBE are single points. A migration barrier is the highest saddle of the lowest route found on which the defect advances without end, over the lowest form that has the same atoms, which needn't lie on that route. The faces are bare and relaxed, and are ideal cuts unless a note says otherwise. A plane's energy here is the mean of an ideal cut's two sides, so a single face of another plane can be lower. This method missed its lab check. The main method differed from 11 measured barriers of a metal's own adatom, on faces of Al, Cu, Ir, Rh and W, by 22% on average (9 too high), and gave no value for 1 more. Our limit for passing is 20%. Vacancies, formation energies and compounds' faces are unchecked."], "members": [{"member": "(100)"}, {"member": "(110)", "note": "Its cell has 96 sites. In r²SCAN the Al adatom on (110) forms for under 0.15 eV, so in equilibrium this face wouldn't stay as it was cut.", "r²SCAN": 1.04, "PBEsol": 1.02, "RPBE": 0.97}, {"member": "(111)", "note": "Its cell has 60 sites.", "r²SCAN": 3.58, "PBEsol": 3.8, "RPBE": 3.29}]}, {"quantity": "its activation energy in the easiest direction, with its effective formation from the bulk at the exact composition, in eV", "methods_and_checks": ["Plane-wave DFT, on the structures of each member's meta-GGA, which began from a learned potential's search. PBEsol and RPBE are single points. A migration barrier is the highest saddle of the lowest route found on which the defect advances without end, over the lowest form that has the same atoms, which needn't lie on that route. The faces are bare and relaxed, and are ideal cuts unless a note says otherwise. A plane's energy here is the mean of an ideal cut's two sides, so a single face of another plane can be lower. This method missed its lab check. The main method differed from 11 measured barriers of a metal's own adatom, on faces of Al, Cu, Ir, Rh and W, by 22% on average (9 too high), and gave no value for 1 more. Our limit for passing is 20%. Vacancies, formation energies and compounds' faces are unchecked."], "members": [{"member": "(110)", "note": "Its cell has 96 sites. In r²SCAN the Al adatom on (110) forms for under 0.15 eV, so in equilibrium this face wouldn't stay as it was cut.", "r²SCAN": 1.48, "PBEsol": 1.57, "RPBE": 1.38}, {"member": "(111)", "note": "Its cell has 60 sites.", "r²SCAN": 6.15, "PBEsol": 6.15, "RPBE": 5.59}], "agreement": {"margin": 0.05, "all methods": {"on_each_member's_sign": {"agree": 2, "disagree": 0}, "on_each_pair's_order": {"agree": 1, "disagree": 0}}, "PBEsol against r²SCAN": {"on_each_member's_sign": {"agree": 2, "disagree": 0}, "on_each_pair's_order": {"agree": 1, "disagree": 0}, "mean_difference": 0.045, "mean_absolute_difference_as_percent_of_the_mean_size": 1.2, "mean_absolute_difference_in_changes_between_members_as_percent_of_their_mean_size": 1.9}, "RPBE against r²SCAN": {"on_each_member's_sign": {"agree": 2, "disagree": 0}, "on_each_pair's_order": {"agree": 1, "disagree": 0}, "mean_difference": -0.33, "mean_absolute_difference_as_percent_of_the_mean_size": 8.7, "mean_absolute_difference_in_changes_between_members_as_percent_of_their_mean_size": 9.9}}}]}